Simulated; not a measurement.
{"formula": "Rb3K2AtO6", "space_group": "C2/m", "property": "electric field gradients and quadrupole couplings", "method": {"name": "r²SCAN", "program": "dft", "known_error": "In our tests on 74 crystals, 83 quadrupole couplings of various elements lay typically 10% from the measured ones, and within 25% four times in five, though small ones can be far off."}, "notes": ["The gradients are for atoms at rest. Vzz is the tensor's principal value of largest size. A coupling is the size of eQVzz/h, for the isotope's tabulated quadrupole moment Q (Stone, IAEA, INDC(NDS)-0833, 2021). A site's number counts its element's sites in the structure's order.", "Spin–orbit coupling is left out, which can move the gradients at and beside At. In our tests it moved some heavy elements' by next to nothing, and Bi's in Bi₂Se₃ by over half.", "We haven't compared a gradient at At with measurement, so the known error doesn't cover it.", "The remaining notes are on the crystal's structure and ground state.", "Nearly all the compounds of At from which the hull is built are copies of like elements' compounds, so a missing competing phase is likelier than usual.", "Spin–orbit coupling, left out unless a result names it, is strong in At. In our r²SCAN tests it raised four astatides' formation energies by 0.2 eV per At atom, lowered KAtF₄'s by as much, and narrowed the astatides' gaps by up to 0.9 eV.", "The gap in r²SCAN is typically 20 to 30% too narrow, by our tests."], "structure": {"cell": {"a": 6.594, "b": 11.249, "c": 6.581, "beta": 109.46}, "sites": [["Rb", "2a", 0, 0, 0], ["Rb", "4g", 0, 0.3239, 0], ["K", "4h", 0, 0.1652, 0.5], ["At", "2d", 0, 0.5, 0.5], ["O", "4i", 0.315, 0, 0.6914], ["O", "8j", 0.1892, 0.3725, 0.687]], "relaxed_in": "r²SCAN", "starting_structure": "a guess, made by putting other elements into another crystal's structure, with its cell estimated from like compounds, by learned potentials and a fit to DFT's volumes"}, "values": {"sites": {"Rb1": {"Vzz_1e21_V_per_m2": -18.4, "asymmetry": 0.24, "isotope": "87Rb", "quadrupole_coupling_size_MHz": 59.3, "highest_NQR_line_MHz": 29.9}, "Rb2": {"Vzz_1e21_V_per_m2": -10.3, "asymmetry": 0.42, "isotope": "87Rb", "quadrupole_coupling_size_MHz": 33.2, "highest_NQR_line_MHz": 17.1}, "K": {"Vzz_1e21_V_per_m2": 4.66, "asymmetry": 0.08, "Vzz_axis": "at 65° to its shortest bond (to O)", "isotope": "39K", "quadrupole_coupling_size_MHz": 6.79, "highest_NQR_line_MHz": 3.4}, "At": {"Vzz_1e21_V_per_m2": -1.14, "asymmetry": 0.61}, "O1": {"Vzz_1e21_V_per_m2": 15.7, "asymmetry": 0.02, "isotope": "17O", "quadrupole_coupling_size_MHz": 9.7, "highest_NQR_line_MHz": 2.91}, "O2": {"Vzz_1e21_V_per_m2": 15.5, "asymmetry": 0.02, "isotope": "17O", "quadrupole_coupling_size_MHz": 9.61, "highest_NQR_line_MHz": 2.88}}}, "ground_state": {"method": "r²SCAN", "program": "dft", "energy_above_hull_meV_per_atom": 0, "magnetic_order": "none"}, "run_times": {"this_property": ["r²SCAN single point with electric field gradients (12 atoms, 192 k-points): 27 s on 4 vCPUs (Intel Xeon)."]}}